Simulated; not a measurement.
{"material": "CoGa on β-Ga₂O₃(001)", "family": "contacts to zinc oxide and gallium oxide", "design": {"semiconductor": "beta-Ga2O3", "face": "(001)", "contact": "CoGa"}, "name": "CoGa on β-Ga₂O₃(001)", "semiconductor": "beta-Ga2O3", "semiconductor_face": "(001)", "contact": "CoGa", "contact_structure": "CsCl type", "contact_space_group": "Pm-3m", "spin": "parallel moments", "terminating_element": null, "segregated_element": null, "method": "Periodic cells of alternating semiconductor and contact, each with two interfaces and its own orientation of the contact, which takes the strain. The learned potential PET-MAD chose each cell's endings and arrangement. The DFT code then relaxed all but the semiconductor's middle in r²SCAN (PAW, 480 eV). A barrier joins r²SCAN's Fermi level to the bulk's HSE06 band edges through the electrostatic potential in that middle. It and the interface energy are means of the cell's two interfaces. The interface energy is against the bulk semiconductor and the strained contact, whose strain energy is the learned potential's, at the chemical potentials given, which are in the middle of any range that is left free, and against the pure element for any added atoms. That with no reservoir has each cell at the potentials that favour it least, of those that the two crystals allow. A relaxation has settled once its forces are under 0.12 eV/Å and the next step promises under 0.03 eV, or once they are under 0.35 eV/Å and two steps have gained under 0.03 eV.", "check_against_measurements": {"summary": "This method failed its comparison with measurements on such contacts. Against published electron barriers of 28 contacts on ZnO and β-Ga₂O₃, it was 0.57 eV off (root mean square), and 0.28 eV too low on average. The difference between two contacts was 0.75 eV off, which is worse than the 0.25 eV of predicting none, as it makes barriers vary with the metal far more than measured ones do. Compounds and interface energies are unchecked. That comparison came before the search was made to favour stoichiometric faces, and a rerun of most of its cases was still worse than predicting none. The calculated gaps of ZnO and β-Ga₂O₃ are only 2.50 and 4.19 eV, against a measured 3.35 (as quoted in Allen's thesis, University of Canterbury, 2008) and 4.88 (as quoted by Mock et al., Physical Review B 96, 245205, 2017), so hole barriers are probably too low. So these values are this method's, and aren't known to be a real contact's.", "properties": {}}, "notes": ["every interface is clean and at 0 K; the search lets the outer 3 to 4 Å of each crystal mix, which for a reactive metal can take up most or all of the contact, as that may be only 11 Å thick", "the search is short and can miss the lowest arrangement, and the barriers have no image lowering or band bending", "the k-mesh is shifted to leave out the zone's centre, so states at a band's very edge aren't sampled; a negative barrier means that the Fermi level lies in the band, and its size is rough", "in choosing the cells, any more or less O than a stoichiometric face has was priced at whichever end of the semiconductor's range of chemical potentials favours it least", "the learned potential has no spin; in r²SCAN the moments were set parallel and no other order was tried, though the real crystal may be antiferromagnetic or nonmagnetic"], "caution": "Some of these results are doubtful; see the notes after them.", "electron_barrier_eV": 1.08, "hole_barrier_eV": 3.11, "hse06_band_gap_eV": 4.19, "interface_energy_J_per_m2": 0.97, "interface_energy_with_no_reservoir_J_per_m2": 1.16, "values_are": "means over the cells", "cells_without_a_result": 1, "barrier_standard_error_eV": 0.19, "barrier_standard_error_is": "from the 0.27 eV by which such a contact's cells usually scatter", "chemical_potentials_against_the_elements_eV": {"Ga": -0.18, "O": -3.36, "Co": -0.18}, "cells": [{"contact_face": "(100)", "contact_strains_percent": [-3.9, -4.7], "area_angstrom2": 74.5, "formula": "Co40Ga114O96", "electron_barrier_eV": 0.89, "hole_barrier_eV": 3.3, "interface_energy_J_per_m2": 1.06, "k_mesh": [4, 2, 1], "largest_force_eV_per_angstrom": 0.038, "relaxation_settled": true, "thickest_mixed_layer_angstrom": 0.0, "contact_atoms": 90, "contact_atoms_over_3.6_angstrom_from_the_semiconductors": 62, "structure_from_the_learned_potential": {"lattice_angstrom": [[-6.077, 0.0, 0.0], [0.0, -12.256, 0.0], [2.146, -5.138, 37.135]], "species": ["Ga", "Ga", "Ga", "Ga", "Ga", "Ga", "Ga", "Ga", "Ga", "Ga", "Co", "Co", "Co", "Co", "Co", "Co", "Co", "Co", "Co", "Co", "Ga", "Ga", "Ga", "Ga", "Ga", "Ga", "Ga", "Ga", "Ga", "Ga", "O", "O", "O", "O", "O", "Ga", "Ga", "Ga", "Ga", "O", "O", "O", "Ga", "Ga", "Ga", "Ga", "O", "O", "O", "O", "O", "O", "O", "O", "Ga", "Ga", "Ga", "Ga", "O", "O", "O", "O", "Ga", "Ga", "Ga", "Ga", "O", "O", "O", "O", "O", "O", "O", "O", "Ga", "Ga", "Ga", "Ga", "O", "O", "O", "O", "Ga", "Ga", "Ga", "Ga", "O", "O", "O", "O", "O", "O", "O", "O", "Ga", "Ga", "Ga", "Ga", "O", "O", "O", "O", "Ga", "Ga", "Ga", "Ga", "O", "O", "O", "O", "O", "O", "O", "O", "Ga", "Ga", "Ga", "Ga", "O", "O", "O", "O", "Ga", "Ga", "Ga", "Ga", "O", "O", "O", "O", "O", "O", "O", "O", "Ga", "Ga", "Ga", "Ga", "O", "O", "O", "O", "Ga", "Ga", "Ga", "Ga", "O", "O", "O", "O", "O", "O", "O", "O", "Ga", "Ga", "Ga", "Ga", "O", "O", "O", "O", "Ga", "Ga", "Ga", "Ga", "O", "O", "O", "O", "O", "O", "O", "O", "Ga", "Ga", "Ga", "Ga", "O", "O", "O", "Ga", "Ga", "Ga", "Ga", "O", "O", "O", "O", "O", "Ga", "Ga", "Ga", "Ga", "Ga", "Ga", "Ga", "Ga", "Ga", "Ga", "Co", "Co", "Co", "Co", "Co", "Co", "Co", "Co", "Co", "Co", "Ga", "Ga", "Ga", "Ga", "Ga", "Ga", "Ga", "Ga", "Ga", "Ga", "Co", "Co", "Co", "Co", "Co", "Co", "Co", "Co", "Co", "Co", "Ga", "Ga", "Ga", "Ga", "Ga", "Ga", "Ga", "Ga", "Ga", "Ga", "Co", "Co", "Co", "Co", "Co", "Co", "Co", "Co", "Co", "Co"], "cartesian_positions_angstrom": [[-1.945, -0.028, -15.576], [-5.608, -11.085, -15.571], [-5.652, -4.936, -15.54], [-4.387, -1.274, -15.561], [-0.754, -2.502, -15.543], [-3.188, -9.845, -15.562], [-0.787, -8.624, -15.549], [-4.456, -7.385, -15.542], [-2.025, -6.147, -15.531], [-3.186, -3.722, -15.523], [-2.533, -1.832, -14.056], [-2.654, -7.989, -14.068], [-5.002, -3.117, -14.046], [-0.224, -6.78, -14.043], [-5.042, -9.282, -14.054], [-0.101, -0.657, -14.035], [-3.732, -11.694, -14.04], [-3.893, -5.549, -13.959], [-1.326, -10.468, -13.98], [-1.392, -4.338, -13.936], [-3.151, -9.861, -12.572], [-3.201, -3.58, -12.513], [-0.838, -8.514, -12.552], [-1.879, -0.054, -12.537], [-5.527, -11.098, -12.528], [-0.662, -2.484, -12.489], [-4.49, -7.498, -12.494], [-4.371, -1.213, -12.486], [-5.704, -5.046, -12.446], [-2.17, -6.135, -12.45], [-4.743, -12.183, -10.919], [-5.953, -5.768, -10.708], [-2.826, -5.991, -10.678], [-1.646, -12.188, -10.692], [-3.071, -9.892, -10.355], [-4.599, -8.705, -10.29], [-1.433, -8.827, -10.224], [-3.063, -2.821, -10.118], [-0.058, -2.789, -10.103], [-6.006, -9.959, -9.978], [-4.594, -3.755, -9.654], [-1.548, -3.757, -9.581], [-3.116, -11.809, -9.55], [-0.077, -11.835, -9.517], [-4.469, -5.648, -9.469], [-1.424, -5.647, -9.43], [-3.1, -1.427, -8.854], [-4.527, -7.544, -8.838], [-1.469, -7.594, -8.831], [-0.027, -1.416, -8.804], [-4.557, -11.611, -8.216], [-1.564, -11.609, -8.169], [-3.023, -5.532, -8.071], [-6.06, -5.541, -8.055], [-4.572, -1.286, -7.416], [-1.536, -1.266, -7.403], [-3.025, -7.422, -7.412], [-6.061, -7.428, -7.397], [-3.035, -9.354, -7.252], [-6.071, -9.346, -7.168], [-4.562, -3.169, -7.033], [-1.525, -3.151, -7.005], [-4.551, -10.313, -6.827], [-1.519, -10.306, -6.809], [-3.04, -4.171, -6.778], [-0.008, -4.172, -6.776], [-4.542, -7.096, -6.269], [-3.053, -0.873, -6.272], [-1.515, -7.096, -6.271], [-0.004, -0.858, -6.266], [-4.552, -10.757, -5.055], [-3.04, -4.671, -5.022], [-1.523, -10.759, -5.045], [-0.001, -4.672, -5.02], [-4.557, -7.505, -4.484], [-3.038, -1.377, -4.484], [-1.519, -7.505, -4.484], [0.0, -1.377, -4.484], [-4.557, -2.371, -4.196], [-3.038, -8.498, -4.196], [-1.519, -2.371, -4.196], [0.0, -8.498, -4.196], [-4.557, -4.28, -3.866], [-3.038, -10.408, -3.866], [-1.519, -4.28, -3.866], [0.0, -10.408, -3.866], [-4.557, -6.171, -3.178], [-3.038, -0.043, -3.178], [-1.519, -6.171, -3.178], [0.0, -0.043, -3.178], [-4.557, -10.242, -2.462], [-3.038, -4.115, -2.462], [-1.519, -10.242, -2.462], [0.0, -4.115, -2.462], [-4.557, -12.133, -1.775], [-3.038, -6.005, -1.775], [-1.519, -12.133, -1.775], [0.0, -6.005, -1.775], [-4.557, -1.787, -1.445], [-3.038, -7.915, -1.445], [-1.519, -1.787, -1.445], [0.0, -7.915, -1.445], [-4.557, -8.908, -1.156], [-3.038, -2.78, -1.156], [-1.519, -8.908, -1.156], [0.0, -2.78, -1.156], [-4.557, -5.652, -0.616], [-3.038, -11.78, -0.616], [-1.519, -5.652, -0.616], [0.0, -11.78, -0.616], [-4.557, -9.376, 0.616], [-3.038, -3.248, 0.616], [-1.519, -9.376, 0.616], [0.0, -3.248, 0.616], [-4.557, -6.119, 1.156], [-3.038, -12.247, 1.156], [-1.519, -6.119, 1.156], [0.0, -12.247, 1.156], [-4.557, -0.985, 1.445], [-3.038, -7.113, 1.445], [-1.519, -0.985, 1.445], [0.0, -7.113, 1.445], [-4.557, -2.894, 1.775], [-3.038, -9.022, 1.775], [-1.519, -2.894, 1.775], [0.0, -9.022, 1.775], [-4.557, -4.785, 2.462], [-3.038, -10.913, 2.462], [-1.519, -4.785, 2.462], [0.0, -10.913, 2.462], [-4.557, -8.857, 3.178], [-3.038, -2.729, 3.178], [-1.519, -8.857, 3.178], [0.0, -2.729, 3.178], [-4.557, -10.747, 3.866], [-3.038, -4.619, 3.866], [-1.519, -10.747, 3.866], [0.0, -4.619, 3.866], [-4.557, -0.401, 4.196], [-3.038, -6.529, 4.196], [-1.519, -0.401, 4.196], [0.0, -6.529, 4.196], [-4.557, -7.522, 4.484], [-3.038, -1.394, 4.484], [-1.519, -7.522, 4.484], [0.0, -1.394, 4.484], [-4.563, -4.269, 5.055], [-3.037, -10.354, 5.02], [-1.515, -4.267, 5.045], [0.001, -10.355, 5.021], [-4.573, -7.93, 6.269], [-3.035, -1.913, 6.267], [-1.523, -7.93, 6.271], [0.014, -1.898, 6.273], [-3.03, -10.855, 6.776], [0.003, -10.856, 6.778], [-1.519, -4.721, 6.809], [-4.563, -4.714, 6.827], [-1.513, -11.876, 7.004], [-4.551, -11.858, 7.028], [-3.043, -5.681, 7.168], [-6.079, -5.673, 7.252], [-3.055, -7.598, 7.396], [-0.014, -7.605, 7.412], [-1.503, -1.506, 7.403], [-4.544, -1.485, 7.416], [-3.054, -9.485, 8.053], [-0.016, -9.496, 8.07], [-1.473, -3.418, 8.17], [-4.559, -3.416, 8.216], [-3.012, -1.357, 8.804], [-1.571, -7.433, 8.83], [-4.59, -7.482, 8.838], [-6.015, -1.343, 8.857], [-1.617, -9.381, 9.429], [-4.649, -9.378, 9.469], [-2.962, -3.194, 9.515], [-5.999, -3.215, 9.552], [-1.488, -11.271, 9.578], [-4.518, -11.272, 9.646], [-3.106, -5.07, 9.978], [-2.979, 0.019, 10.098], [-6.048, -12.2, 10.118], [-1.603, -6.203, 10.222], [-4.513, -6.322, 10.288], [-6.045, -5.135, 10.365], [-1.393, -2.835, 10.69], [-0.215, -9.039, 10.677], [-3.163, -9.262, 10.706], [-4.371, -2.846, 10.919], [-3.413, -9.977, 12.443], [-0.869, -8.885, 12.447], [-4.624, -7.522, 12.494], [-4.743, -1.549, 12.489], [-2.375, -0.279, 12.489], [-1.163, -2.71, 12.534], [-3.592, -3.922, 12.523], [-5.916, -11.44, 12.511], [-2.201, -6.505, 12.553], [-5.967, -5.16, 12.563], [-1.648, -10.685, 13.936], [-5.223, -9.474, 13.957], [-1.712, -4.554, 13.978], [-5.384, -3.33, 14.039], [-2.938, -2.112, 14.036], [-2.815, -8.245, 14.041], [-4.076, -5.739, 14.048], [-4.114, -11.905, 14.047], [-0.506, -0.935, 14.052], [-0.386, -7.033, 14.065], [-5.93, -11.3, 15.523], [-1.013, -8.874, 15.53], [-4.66, -7.636, 15.541], [-2.254, -6.397, 15.548], [-2.285, -0.264, 15.544], [-3.464, -10.086, 15.539], [-5.928, -5.177, 15.559], [-4.728, -1.492, 15.561], [-3.507, -3.937, 15.57], [-1.094, -2.738, 15.575], [-0.463, -0.878, 17.067], [-4.103, -11.91, 17.061], [-1.657, -10.692, 17.051], [-5.324, -3.338, 17.071], [-2.895, -2.104, 17.071], [-0.432, -7.026, 17.053], [-4.085, -5.794, 17.066], [-1.667, -4.57, 17.072], [-5.297, -9.474, 17.051], [-2.859, -8.251, 17.052], [-2.282, -0.263, 18.573], [-5.924, -11.299, 18.57], [-3.485, -10.079, 18.567], [-1.062, -2.717, 18.57], [-4.713, -1.488, 18.57], [-2.256, -6.415, 18.564], [-5.908, -5.186, 18.563], [-3.485, -3.952, 18.566], [-1.046, -8.859, 18.563], [-4.688, -7.64, 18.561], [-0.462, -0.878, 20.078], [-4.112, -11.91, 20.08], [-1.673, -10.686, 20.082], [-5.303, -3.335, 20.059], [-2.886, -2.111, 20.065], [-0.43, -7.026, 20.065], [-4.075, -5.802, 20.062], [-1.646, -4.568, 20.061], [-5.314, -9.467, 20.082], [-2.868, -8.251, 20.072]]}, "structure_relaxed_in_r2scan": {"lattice_angstrom": [[-6.077, 0.0, 0.0], [0.0, -12.256, 0.0], [2.182, -5.154, 37.262]], "species": ["Ga", "Ga", "Ga", "Ga", "Ga", "Ga", "Ga", "Ga", "Ga", "Ga", "Co", "Co", "Co", "Co", "Co", "Co", "Co", "Co", "Co", "Co", "Ga", "Ga", "Ga", "Ga", "Ga", "Ga", "Ga", "Ga", "Ga", "Ga", "O", "O", "O", "O", "O", "Ga", "Ga", "Ga", "Ga", "O", "O", "O", "Ga", "Ga", "Ga", "Ga", "O", "O", "O", "O", "O", "O", "O", "O", "Ga", "Ga", "Ga", "Ga", "O", "O", "O", "O", "Ga", "Ga", "Ga", "Ga", "O", "O", "O", "O", "O", "O", "O", "O", "Ga", "Ga", "Ga", "Ga", "O", "O", "O", "O", "Ga", "Ga", "Ga", "Ga", "O", "O", "O", "O", "O", "O", "O", "O", "Ga", "Ga", "Ga", "Ga", "O", "O", "O", "O", "Ga", "Ga", "Ga", "Ga", "O", "O", "O", "O", "O", "O", "O", "O", "Ga", "Ga", "Ga", "Ga", "O", "O", "O", "O", "Ga", "Ga", "Ga", "Ga", "O", "O", "O", "O", "O", "O", "O", "O", "Ga", "Ga", "Ga", "Ga", "O", "O", "O", "O", "Ga", "Ga", "Ga", "Ga", "O", "O", "O", "O", "O", "O", "O", "O", "Ga", "Ga", "Ga", "Ga", "O", "O", "O", "O", "Ga", "Ga", "Ga", "Ga", "O", "O", "O", "O", "O", "O", "O", "O", "Ga", "Ga", "Ga", "Ga", "O", "O", "O", "Ga", "Ga", "Ga", "Ga", "O", "O", "O", "O", "O", "Ga", "Ga", "Ga", "Ga", "Ga", "Ga", "Ga", "Ga", "Ga", "Ga", "Co", "Co", "Co", "Co", "Co", "Co", "Co", "Co", "Co", "Co", "Ga", "Ga", "Ga", "Ga", "Ga", "Ga", "Ga", "Ga", "Ga", "Ga", "Co", "Co", "Co", "Co", "Co", "Co", "Co", "Co", "Co", "Co", "Ga", "Ga", "Ga", "Ga", "Ga", "Ga", "Ga", "Ga", "Ga", "Ga", "Co", "Co", "Co", "Co", "Co", "Co", "Co", "Co", "Co", "Co"], "cartesian_positions_angstrom": [[-1.965, -0.023, -15.617], [-5.626, -11.082, -15.622], [-5.684, -4.938, -15.551], [-4.406, -1.273, -15.592], [-0.771, -2.497, -15.558], [-3.22, -9.834, -15.607], [-0.822, -8.609, -15.589], [-4.479, -7.377, -15.562], [-2.037, -6.133, -15.553], [-3.21, -3.708, -15.538], [-2.542, -1.811, -14.059], [-2.675, -7.969, -14.097], [-5.025, -3.112, -14.053], [-0.247, -6.79, -14.032], [-5.087, -9.268, -14.096], [-0.127, -0.644, -14.06], [-3.75, -11.696, -14.082], [-3.92, -5.542, -13.972], [-1.342, -10.462, -14.041], [-1.417, -4.32, -13.941], [-3.184, -9.842, -12.688], [-3.222, -3.552, -12.517], [-0.891, -8.535, -12.547], [-1.892, -0.031, -12.545], [-5.542, -11.084, -12.585], [-0.674, -2.484, -12.482], [-4.517, -7.539, -12.482], [-4.4, -1.199, -12.522], [-5.726, -5.052, -12.455], [-2.204, -6.132, -12.47], [-4.728, -12.171, -10.902], [-5.944, -5.751, -10.693], [-2.816, -5.991, -10.666], [-1.647, -12.173, -10.696], [-3.066, -9.889, -10.209], [-4.582, -8.719, -10.272], [-1.441, -8.847, -10.213], [-3.051, -2.83, -10.121], [-0.061, -2.78, -10.117], [-6.005, -9.947, -9.923], [-4.595, -3.744, -9.649], [-1.538, -3.756, -9.56], [-3.123, -11.784, -9.552], [-0.075, -11.829, -9.528], [-4.453, -5.642, -9.473], [-1.407, -5.644, -9.428], [-3.088, -1.417, -8.847], [-4.524, -7.532, -8.812], [-1.459, -7.585, -8.813], [-0.026, -1.411, -8.795], [-4.559, -11.614, -8.188], [-1.557, -11.606, -8.153], [-3.02, -5.522, -8.062], [-6.056, -5.527, -8.039], [-4.57, -1.266, -7.429], [-1.537, -1.248, -7.417], [-3.019, -7.41, -7.416], [-6.055, -7.412, -7.402], [-3.031, -9.337, -7.194], [-6.065, -9.329, -7.121], [-4.561, -3.153, -7.018], [-1.525, -3.135, -6.988], [-4.548, -10.31, -6.826], [-1.512, -10.301, -6.811], [-3.039, -4.157, -6.785], [-0.007, -4.153, -6.782], [-4.538, -7.081, -6.255], [-3.053, -0.874, -6.261], [-1.512, -7.081, -6.257], [-0.004, -0.861, -6.256], [-4.552, -10.748, -5.042], [-3.039, -4.649, -5.016], [-1.521, -10.748, -5.034], [-0.0, -4.648, -5.015], [-4.557, -7.505, -4.484], [-3.038, -1.377, -4.484], [-1.519, -7.505, -4.484], [0.0, -1.377, -4.484], [-4.557, -2.371, -4.196], [-3.038, -8.498, -4.196], [-1.519, -2.371, -4.196], [0.0, -8.498, -4.196], [-4.557, -4.28, -3.866], [-3.038, -10.408, -3.866], [-1.519, -4.28, -3.866], [0.0, -10.408, -3.866], [-4.557, -6.171, -3.178], [-3.038, -0.043, -3.178], [-1.519, -6.171, -3.178], [0.0, -0.043, -3.178], [-4.557, -10.242, -2.462], [-3.038, -4.115, -2.462], [-1.519, -10.242, -2.462], [0.0, -4.115, -2.462], [-4.557, -12.133, -1.775], [-3.038, -6.005, -1.775], [-1.519, -12.133, -1.775], [0.0, -6.005, -1.775], [-4.557, -1.787, -1.445], [-3.038, -7.915, -1.445], [-1.519, -1.787, -1.445], [0.0, -7.915, -1.445], [-4.557, -8.908, -1.156], [-3.038, -2.78, -1.156], [-1.519, -8.908, -1.156], [0.0, -2.78, -1.156], [-4.557, -5.652, -0.616], [-3.038, -11.78, -0.616], [-1.519, -5.652, -0.616], [0.0, -11.78, -0.616], [-4.557, -9.376, 0.616], [-3.038, -3.248, 0.616], [-1.519, -9.376, 0.616], [0.0, -3.248, 0.616], [-4.557, -6.119, 1.156], [-3.038, -12.247, 1.156], [-1.519, -6.119, 1.156], [0.0, -12.247, 1.156], [-4.557, -0.985, 1.445], [-3.038, -7.113, 1.445], [-1.519, -0.985, 1.445], [0.0, -7.113, 1.445], [-4.557, -2.894, 1.775], [-3.038, -9.022, 1.775], [-1.519, -2.894, 1.775], [0.0, -9.022, 1.775], [-4.557, -4.785, 2.462], [-3.038, -10.913, 2.462], [-1.519, -4.785, 2.462], [0.0, -10.913, 2.462], [-4.557, -8.857, 3.178], [-3.038, -2.729, 3.178], [-1.519, -8.857, 3.178], [0.0, -2.729, 3.178], [-4.557, -10.747, 3.866], [-3.038, -4.619, 3.866], [-1.519, -10.747, 3.866], [0.0, -4.619, 3.866], [-4.557, -0.401, 4.196], [-3.038, -6.529, 4.196], [-1.519, -0.401, 4.196], [0.0, -6.529, 4.196], [-4.557, -7.522, 4.484], [-3.038, -1.394, 4.484], [-1.519, -7.522, 4.484], [0.0, -1.394, 4.484], [-4.563, -4.28, 5.042], [-3.038, -10.38, 5.015], [-1.517, -4.28, 5.034], [0.0, -10.379, 5.016], [-4.578, -7.944, 6.255], [-3.036, -1.909, 6.256], [-1.527, -7.945, 6.258], [0.014, -1.895, 6.262], [-3.032, -10.874, 6.783], [0.0, -10.87, 6.784], [-1.527, -4.725, 6.812], [-4.568, -4.716, 6.827], [-1.514, -11.892, 6.985], [-4.555, -11.875, 7.016], [-3.051, -5.698, 7.121], [-6.085, -5.689, 7.196], [-3.061, -7.614, 7.402], [-0.02, -7.617, 7.417], [-1.502, -1.523, 7.418], [-4.546, -1.505, 7.43], [-3.06, -9.5, 8.04], [-0.022, -9.505, 8.061], [-1.482, -3.422, 8.155], [-4.558, -3.414, 8.19], [-3.014, -1.36, 8.796], [-1.581, -7.441, 8.814], [-4.593, -7.492, 8.813], [-6.028, -1.353, 8.849], [-1.634, -9.383, 9.43], [-4.666, -9.384, 9.474], [-2.964, -3.198, 9.529], [-5.993, -3.239, 9.556], [-1.503, -11.27, 9.562], [-4.522, -11.281, 9.651], [-3.112, -5.079, 9.924], [-2.98, 0.008, 10.12], [-6.066, -12.196, 10.124], [-1.602, -6.183, 10.217], [-4.533, -6.311, 10.276], [-6.051, -5.138, 10.227], [-1.394, -2.853, 10.698], [-0.227, -9.037, 10.67], [-3.175, -9.278, 10.694], [-4.39, -2.856, 10.902], [-3.395, -9.974, 12.458], [-0.843, -8.892, 12.473], [-4.605, -7.488, 12.486], [-4.721, -1.568, 12.525], [-2.371, -0.284, 12.485], [-1.152, -2.736, 12.549], [-3.579, -3.939, 12.586], [-5.899, -11.471, 12.519], [-2.157, -6.49, 12.55], [-5.94, -5.18, 12.678], [-1.628, -10.704, 13.942], [-5.202, -9.481, 13.974], [-1.702, -4.562, 14.04], [-5.373, -3.329, 14.081], [-2.918, -2.123, 14.062], [-2.799, -8.234, 14.034], [-4.037, -5.754, 14.093], [-4.097, -11.911, 14.054], [-0.504, -0.956, 14.062], [-0.37, -7.052, 14.095], [-5.912, -11.315, 15.538], [-1.009, -8.889, 15.552], [-4.644, -7.645, 15.561], [-2.225, -6.414, 15.587], [-2.275, -0.27, 15.558], [-3.438, -10.085, 15.551], [-5.903, -5.188, 15.605], [-4.717, -1.494, 15.591], [-3.497, -3.942, 15.62], [-1.081, -2.744, 15.616], [-0.456, -0.883, 17.106], [-4.086, -11.91, 17.1], [-1.641, -10.706, 17.085], [-5.313, -3.341, 17.111], [-2.881, -2.105, 17.108], [-0.41, -7.041, 17.099], [-4.06, -5.809, 17.108], [-1.65, -4.577, 17.11], [-5.279, -9.484, 17.084], [-2.85, -8.26, 17.092], [-2.271, -0.275, 18.634], [-5.908, -11.306, 18.636], [-3.47, -10.088, 18.629], [-1.051, -2.732, 18.635], [-4.705, -1.502, 18.629], [-2.236, -6.419, 18.63], [-5.89, -5.189, 18.624], [-3.47, -3.96, 18.63], [-1.032, -8.87, 18.624], [-4.67, -7.646, 18.624], [-0.454, -0.88, 20.16], [-4.091, -11.916, 20.167], [-1.662, -10.693, 20.175], [-5.291, -3.344, 20.149], [-2.88, -2.111, 20.151], [-0.408, -7.038, 20.154], [-4.06, -5.816, 20.151], [-1.628, -4.58, 20.148], [-5.3, -9.47, 20.174], [-2.855, -8.266, 20.16]]}}, {"contact_face": "(100)", "contact_strains_percent": [4.4, -6.0], "area_angstrom2": 55.9, "formula": "Co28Ga83O72", "electron_barrier_eV": 1.26, "hole_barrier_eV": 2.92, "interface_energy_J_per_m2": 0.87, "k_mesh": [4, 4, 1], "largest_force_eV_per_angstrom": 0.111, "relaxation_settled": true, "thickest_mixed_layer_angstrom": 0.0, "contact_atoms": 63, "contact_atoms_over_3.6_angstrom_from_the_semiconductors": 45, "structure_from_the_learned_potential": {"lattice_angstrom": [[-1.519, 6.128, 0.0], [-9.115, 0.0, 0.0], [0.914, -2.579, 36.643]], "species": ["Ga", "Ga", "Ga", "Ga", "Ga", "Ga", "Ga", "Co", "Co", "Co", "Co", "Co", "Co", "Co", "Ga", "Ga", "Ga", "Ga", "Ga", "Ga", "Ga", "O", "O", "O", "Ga", "Ga", "Ga", "O", "O", "O", "Ga", "Ga", "Ga", "O", "O", "O", "O", "O", "O", "Ga", "Ga", "Ga", "O", "O", "O", "Ga", "Ga", "Ga", "O", "O", "O", "O", "O", "O", "Ga", "Ga", "Ga", "O", "O", "O", "Ga", "Ga", "Ga", "O", "O", "O", "O", "O", "O", "Ga", "Ga", "Ga", "O", "O", "O", "Ga", "Ga", "Ga", "O", "O", "O", "O", "O", "O", "Ga", "Ga", "Ga", "O", "O", "O", "Ga", "Ga", "Ga", "O", "O", "O", "O", "O", "O", "Ga", "Ga", "Ga", "O", "O", "O", "Ga", "Ga", "Ga", "O", "O", "O", "O", "O", "O", "Ga", "Ga", "Ga", "O", "O", "O", "Ga", "Ga", "Ga", "O", "O", "O", "O", "O", "O", "Ga", "Ga", "Ga", "O", "O", "O", "Ga", "Ga", "Ga", "O", "O", "O", "Ga", "Ga", "Ga", "Ga", "Ga", "Ga", "Ga", "Co", "Co", "Co", "Co", "Co", "Co", "Co", "Ga", "Ga", "Ga", "Ga", "Ga", "Ga", "Ga", "Co", "Co", "Co", "Co", "Co", "Co", "Co", "Ga", "Ga", "Ga", "Ga", "Ga", "Ga", "Ga", "Co", "Co", "Co", "Co", "Co", "Co", "Co"], "cartesian_positions_angstrom": [[-7.606, 1.634, -15.469], [-9.776, 5.161, -15.466], [-3.516, 6.06, -15.461], [-4.782, 0.77, -15.457], [-1.351, 2.544, -15.451], [-6.936, 4.251, -15.442], [-4.162, 3.404, -15.427], [-8.706, 3.383, -14.08], [-2.45, 4.365, -14.065], [-8.0, 5.976, -14.03], [-0.232, 0.802, -14.023], [-5.235, 5.168, -13.985], [-5.882, 2.454, -13.982], [-3.072, 1.666, -13.962], [-1.372, 2.665, -12.587], [-7.6, 1.536, -12.551], [-4.2, 3.483, -12.54], [-9.746, 5.158, -12.522], [-7.027, 4.218, -12.505], [-3.425, 6.091, -12.511], [-4.745, 0.731, -12.493], [-7.741, 0.236, -10.961], [-4.61, 0.254, -10.69], [-1.601, 0.106, -10.682], [-7.53, 3.434, -10.174], [-1.477, 3.313, -10.15], [-4.502, 3.342, -10.128], [-9.025, 2.357, -9.815], [-6.069, 2.354, -9.798], [-2.992, 2.35, -9.668], [-9.149, 0.458, -9.546], [-3.063, 0.453, -9.471], [-6.066, 0.492, -9.448], [-1.489, 4.706, -8.889], [-7.617, 4.743, -8.84], [-4.585, 4.696, -8.817], [-7.599, 0.617, -8.162], [-1.499, 0.604, -8.105], [-4.557, 0.618, -8.075], [-9.118, 4.848, -7.422], [-3.039, 4.858, -7.406], [-6.075, 4.855, -7.387], [-9.12, 2.941, -7.112], [-6.085, 2.946, -7.097], [-3.034, 2.963, -7.052], [-7.604, 1.945, -6.812], [-1.521, 1.946, -6.795], [-4.557, 1.97, -6.779], [-1.512, 5.22, -6.274], [-7.605, 5.218, -6.266], [-4.554, 5.227, -6.257], [-7.598, 1.477, -5.042], [-4.56, 1.474, -5.024], [-1.518, 1.472, -5.03], [-1.519, 4.751, -4.484], [-7.596, 4.751, -4.484], [-4.557, 4.751, -4.484], [-9.115, 3.757, -4.196], [-6.076, 3.757, -4.196], [-3.038, 3.757, -4.196], [-9.115, 1.848, -3.866], [-6.076, 1.848, -3.866], [-3.038, 1.848, -3.866], [-1.519, 6.085, -3.178], [-7.596, 6.085, -3.178], [-4.557, 6.085, -3.178], [-7.596, 2.013, -2.462], [-4.557, 2.013, -2.462], [-1.519, 2.013, -2.462], [-7.596, 0.123, -1.775], [-4.557, 0.123, -1.775], [-1.519, 0.123, -1.775], [-9.115, 4.341, -1.445], [-6.076, 4.341, -1.445], [-3.038, 4.341, -1.445], [-7.596, 3.348, -1.156], [-4.557, 3.348, -1.156], [-1.519, 3.348, -1.156], [-9.115, 0.476, -0.616], [-6.076, 0.476, -0.616], [-3.038, 0.476, -0.616], [-7.596, 2.88, 0.616], [-4.557, 2.88, 0.616], [-1.519, 2.88, 0.616], [-9.115, 0.008, 1.156], [-6.076, 0.008, 1.156], [-3.038, 0.008, 1.156], [-9.115, 5.143, 1.445], [-6.076, 5.143, 1.445], [-3.038, 5.143, 1.445], [-9.115, 3.233, 1.775], [-6.076, 3.233, 1.775], [-3.038, 3.233, 1.775], [-9.115, 1.343, 2.462], [-6.076, 1.343, 2.462], [-3.038, 1.343, 2.462], [-7.596, 3.399, 3.178], [-4.557, 3.399, 3.178], [-1.519, 3.399, 3.178], [-7.596, 1.509, 3.866], [-4.557, 1.509, 3.866], [-1.519, 1.509, 3.866], [-9.115, 5.727, 4.196], [-6.076, 5.727, 4.196], [-3.038, 5.727, 4.196], [-7.596, 4.734, 4.484], [-4.557, 4.734, 4.484], [-1.519, 4.734, 4.484], [-9.113, 1.883, 5.024], [-6.075, 1.88, 5.042], [-3.039, 1.885, 5.031], [-7.587, 4.267, 6.266], [-4.566, 4.266, 6.275], [-1.522, 4.259, 6.257], [-9.115, 1.386, 6.779], [-3.035, 1.411, 6.796], [-6.067, 1.412, 6.813], [-1.523, 0.393, 7.051], [-7.586, 0.411, 7.097], [-4.551, 0.414, 7.109], [-9.117, 4.629, 7.386], [-3.039, 4.626, 7.405], [-6.075, 4.636, 7.423], [-9.115, 2.738, 8.074], [-3.059, 2.754, 8.107], [-6.074, 2.739, 8.162], [-1.492, 4.788, 8.815], [-7.579, 4.741, 8.84], [-4.588, 4.779, 8.89], [-7.609, 2.863, 9.445], [-1.494, 2.902, 9.471], [-4.525, 2.9, 9.549], [-1.561, 1.005, 9.665], [-7.602, 1.002, 9.799], [-4.644, 0.999, 9.804], [-1.571, 6.141, 10.121], [-3.078, 0.048, 10.144], [-7.656, 6.054, 10.169], [-2.956, 3.253, 10.681], [-9.063, 3.1, 10.689], [-5.929, 3.122, 10.967], [-8.922, 2.624, 12.49], [-8.158, 5.265, 12.503], [-2.647, 3.392, 12.508], [-5.443, 4.324, 12.527], [-1.871, 6.002, 12.535], [-6.068, 1.816, 12.549], [-3.182, 0.684, 12.582], [-1.48, 1.684, 13.961], [-7.785, 0.897, 13.985], [-9.952, 4.313, 13.982], [-4.32, 2.544, 14.023], [-7.187, 3.502, 14.033], [-3.62, 5.112, 14.066], [-6.479, 6.093, 14.086], [-1.91, 6.076, 15.428], [-8.252, 5.228, 15.444], [-3.199, 0.806, 15.452], [-8.887, 2.582, 15.456], [-2.555, 3.418, 15.46], [-5.408, 4.316, 15.468], [-6.06, 1.716, 15.469], [-6.488, 6.077, 16.904], [-7.798, 0.831, 16.896], [-1.485, 1.689, 16.897], [-4.306, 2.566, 16.902], [-7.15, 3.458, 16.906], [-9.958, 4.329, 16.901], [-3.649, 5.191, 16.9], [-5.396, 4.323, 18.314], [-8.221, 5.203, 18.324], [-1.929, 6.08, 18.326], [-3.228, 0.821, 18.317], [-6.05, 1.698, 18.319], [-8.876, 2.578, 18.329], [-2.579, 3.45, 18.322], [-6.474, 6.068, 19.745], [-7.783, 0.821, 19.737], [-1.507, 1.708, 19.742], [-4.314, 2.57, 19.741], [-7.122, 3.441, 19.736], [-9.965, 4.332, 19.74], [-3.672, 5.21, 19.746]]}, "structure_relaxed_in_r2scan": {"lattice_angstrom": [[-1.519, 6.128, 0.0], [-9.115, 0.0, 0.0], [0.892, -2.6, 36.709]], "species": ["Ga", "Ga", "Ga", "Ga", "Ga", "Ga", "Ga", "Co", "Co", "Co", "Co", "Co", "Co", "Co", "Ga", "Ga", "Ga", "Ga", "Ga", "Ga", "Ga", "O", "O", "O", "Ga", "Ga", "Ga", "O", "O", "O", "Ga", "Ga", "Ga", "O", "O", "O", "O", "O", "O", "Ga", "Ga", "Ga", "O", "O", "O", "Ga", "Ga", "Ga", "O", "O", "O", "O", "O", "O", "Ga", "Ga", "Ga", "O", "O", "O", "Ga", "Ga", "Ga", "O", "O", "O", "O", "O", "O", "Ga", "Ga", "Ga", "O", "O", "O", "Ga", "Ga", "Ga", "O", "O", "O", "O", "O", "O", "Ga", "Ga", "Ga", "O", "O", "O", "Ga", "Ga", "Ga", "O", "O", "O", "O", "O", "O", "Ga", "Ga", "Ga", "O", "O", "O", "Ga", "Ga", "Ga", "O", "O", "O", "O", "O", "O", "Ga", "Ga", "Ga", "O", "O", "O", "Ga", "Ga", "Ga", "O", "O", "O", "O", "O", "O", "Ga", "Ga", "Ga", "O", "O", "O", "Ga", "Ga", "Ga", "O", "O", "O", "Ga", "Ga", "Ga", "Ga", "Ga", "Ga", "Ga", "Co", "Co", "Co", "Co", "Co", "Co", "Co", "Ga", "Ga", "Ga", "Ga", "Ga", "Ga", "Ga", "Co", "Co", "Co", "Co", "Co", "Co", "Co", "Ga", "Ga", "Ga", "Ga", "Ga", "Ga", "Ga", "Co", "Co", "Co", "Co", "Co", "Co", "Co"], "cartesian_positions_angstrom": [[-7.549, 1.616, -15.48], [-9.755, 5.165, -15.456], [-3.534, 6.097, -15.438], [-4.757, 0.774, -15.454], [-1.379, 2.582, -15.446], [-6.903, 4.24, -15.448], [-4.146, 3.42, -15.414], [-8.672, 3.312, -14.089], [-2.452, 4.437, -14.041], [-7.959, 5.956, -14.021], [-0.198, 0.843, -13.956], [-5.235, 5.172, -13.96], [-5.851, 2.46, -13.982], [-3.072, 1.692, -13.934], [-1.404, 2.722, -12.59], [-7.498, 1.517, -12.532], [-4.195, 3.487, -12.528], [-9.686, 5.14, -12.541], [-7.004, 4.181, -12.512], [-3.447, 6.118, -12.503], [-4.731, 0.723, -12.495], [-7.7, 0.236, -10.912], [-4.606, 0.271, -10.678], [-1.601, 0.119, -10.67], [-7.528, 3.446, -10.189], [-1.48, 3.309, -10.149], [-4.5, 3.344, -10.133], [-9.023, 2.365, -9.806], [-6.069, 2.367, -9.763], [-2.99, 2.354, -9.638], [-9.146, 0.468, -9.541], [-3.067, 0.459, -9.463], [-6.084, 0.496, -9.462], [-1.496, 4.71, -8.875], [-7.614, 4.745, -8.826], [-4.582, 4.698, -8.796], [-7.603, 0.624, -8.14], [-1.497, 0.61, -8.092], [-4.563, 0.625, -8.065], [-9.119, 4.859, -7.432], [-3.041, 4.864, -7.415], [-6.079, 4.866, -7.397], [-9.123, 2.953, -7.09], [-6.087, 2.96, -7.064], [-3.037, 2.972, -7.024], [-7.605, 1.957, -6.815], [-1.523, 1.956, -6.797], [-4.56, 1.977, -6.784], [-1.512, 5.215, -6.265], [-7.608, 5.217, -6.256], [-4.556, 5.228, -6.247], [-7.598, 1.496, -5.033], [-4.56, 1.491, -5.015], [-1.518, 1.49, -5.021], [-1.519, 4.751, -4.484], [-7.596, 4.751, -4.484], [-4.557, 4.751, -4.484], [-9.115, 3.757, -4.196], [-6.076, 3.757, -4.196], [-3.038, 3.757, -4.196], [-9.115, 1.848, -3.866], [-6.076, 1.848, -3.866], [-3.038, 1.848, -3.866], [-1.519, 6.085, -3.178], [-7.596, 6.085, -3.178], [-4.557, 6.085, -3.178], [-7.596, 2.013, -2.462], [-4.557, 2.013, -2.462], [-1.519, 2.013, -2.462], [-7.596, 0.123, -1.775], [-4.557, 0.123, -1.775], [-1.519, 0.123, -1.775], [-9.115, 4.341, -1.445], [-6.076, 4.341, -1.445], [-3.038, 4.341, -1.445], [-7.596, 3.348, -1.156], [-4.557, 3.348, -1.156], [-1.519, 3.348, -1.156], [-9.115, 0.476, -0.616], [-6.076, 0.476, -0.616], [-3.038, 0.476, -0.616], [-7.596, 2.88, 0.616], [-4.557, 2.88, 0.616], [-1.519, 2.88, 0.616], [-9.115, 0.008, 1.156], [-6.076, 0.008, 1.156], [-3.038, 0.008, 1.156], [-9.115, 5.143, 1.445], [-6.076, 5.143, 1.445], [-3.038, 5.143, 1.445], [-9.115, 3.233, 1.775], [-6.076, 3.233, 1.775], [-3.038, 3.233, 1.775], [-9.115, 1.343, 2.462], [-6.076, 1.343, 2.462], [-3.038, 1.343, 2.462], [-7.596, 3.399, 3.178], [-4.557, 3.399, 3.178], [-1.519, 3.399, 3.178], [-7.596, 1.509, 3.866], [-4.557, 1.509, 3.866], [-1.519, 1.509, 3.866], [-9.115, 5.727, 4.196], [-6.076, 5.727, 4.196], [-3.038, 5.727, 4.196], [-7.596, 4.734, 4.484], [-4.557, 4.734, 4.484], [-1.519, 4.734, 4.484], [-9.112, 1.866, 5.015], [-6.073, 1.861, 5.032], [-3.039, 1.867, 5.02], [-7.582, 4.267, 6.255], [-4.563, 4.269, 6.265], [-1.519, 4.255, 6.247], [-9.11, 1.379, 6.783], [-3.033, 1.4, 6.797], [-6.066, 1.399, 6.814], [-1.519, 0.384, 7.024], [-7.584, 0.396, 7.063], [-4.548, 0.403, 7.09], [-9.111, 4.618, 7.396], [-3.034, 4.62, 7.414], [-6.07, 4.625, 7.432], [-9.106, 2.731, 8.064], [-3.058, 2.746, 8.092], [-6.065, 2.732, 8.139], [-1.492, 4.786, 8.796], [-7.574, 4.739, 8.825], [-4.578, 4.773, 8.873], [-7.584, 2.86, 9.46], [-1.486, 2.897, 9.462], [-4.523, 2.887, 9.54], [-1.563, 1.002, 9.637], [-7.599, 0.99, 9.761], [-4.644, 0.99, 9.806], [-1.572, 6.141, 10.131], [-3.072, 0.046, 10.148], [-7.66, 6.039, 10.188], [-2.952, 3.238, 10.668], [-9.061, 3.086, 10.676], [-5.968, 3.121, 10.91], [-8.934, 2.636, 12.493], [-8.18, 5.307, 12.51], [-2.622, 3.37, 12.5], [-5.498, 4.349, 12.539], [-1.874, 6.0, 12.526], [-6.168, 1.844, 12.528], [-3.147, 0.638, 12.588], [-1.478, 1.668, 13.932], [-7.813, 0.9, 13.979], [-9.948, 4.315, 13.957], [-4.352, 2.518, 13.954], [-7.224, 3.533, 14.018], [-3.617, 5.051, 14.038], [-6.512, 6.178, 14.086], [-1.922, 6.068, 15.41], [-8.28, 5.249, 15.444], [-3.17, 0.778, 15.443], [-8.907, 2.586, 15.451], [-2.534, 3.391, 15.435], [-5.429, 4.324, 15.453], [-6.115, 1.745, 15.477], [-6.488, 6.067, 16.904], [-7.836, 0.836, 16.92], [-1.496, 1.688, 16.903], [-4.298, 2.548, 16.878], [-7.167, 3.467, 16.92], [-9.976, 4.334, 16.917], [-3.638, 5.166, 16.9], [-5.391, 4.308, 18.338], [-8.235, 5.207, 18.362], [-1.954, 6.085, 18.366], [-3.222, 0.803, 18.339], [-6.056, 1.681, 18.344], [-8.9, 2.58, 18.367], [-2.588, 3.444, 18.352], [-6.455, 6.052, 19.786], [-7.803, 0.822, 19.802], [-1.538, 1.722, 19.805], [-4.314, 2.553, 19.788], [-7.124, 3.422, 19.785], [-9.994, 4.34, 19.828], [-3.68, 5.199, 19.802]]}}], "notes_on_the_results": {"notes": ["the search could add or remove atoms at the chemical potentials given, as if from a reservoir, and the interface energy includes what that gained; had the two crystals been their only source, with pure elements left over, the same cells would give 1.16 J/m², or less if those elements reacted in turn", "the valence edge is the highest level on the k-mesh, without spin–orbit coupling, so the gap and the hole barrier may be a little over this method's converged values"]}, "run_times": ["structure search with the learned potential PET-MAD, 4 runs (183 to 250 atoms): 942 to 1,153 s each on 16 vCPUs (AMD EPYC, Intel Xeon).", "r²SCAN relaxation (241 atoms): 15,691 s on 16 vCPUs (Intel Xeon).", "r²SCAN single point, with no result: 12,280 s on 60 vCPUs (Intel Xeon).", "r²SCAN relaxation, 2 runs (183 to 250 atoms): 1,406 to 2,505 s each on 16 vCPUs (Intel Xeon).", "r²SCAN single point, 2 runs (183 to 250 atoms): 411 to 458 s each on 60 vCPUs (AMD EPYC)."]}